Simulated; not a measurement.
{"formula": "Hf2GaN", "space_group": "R-3m", "property": "surface energy and work function", "of": {"face": "(1 0 -1 1)", "termination": "half a plane of N, with Hf at 0.75 Å beneath it as cut"}, "method": {"name": "r²SCAN on a slab", "program": "dft", "known_error": "In our r²SCAN tests, work functions were 0.2 eV too low on average and up to 0.7 (37 faces of 16 crystals), and five elements' mean surface energies within 21% of measurement; compounds' are untested."}, "notes": ["The surface stress is rough: in our test on one face of a metal, it went from 0.8 to 1.9 N/m with the mesh and the thickness.", "The cut leaves half of one plane on each side, and a face that ends in a whole plane can have very different values.", "The cut breaks 22.4 Hf–Hf (3.13 to 3.20 Å), 13.4 Hf–N (2.24 Å), 8.9 Ga–Ga (3.20 Å) and 8.9 Hf–Ga (2.87 Å) bonds per nm², for the two new faces together.", "The slab is bare and stoichiometric. A learned potential (PET-OMat) chose its cut and starting positions, from which r²SCAN relaxed it. A reconstruction may have been missed, and no other thickness was tried.", "The values leave out spin–orbit coupling."], "caution": "The crystal's structure or ground state is in some doubt; see the notes after the results.", "structure": {"cell": {"a": 3.202, "c": 20.767}, "sites": [["Hf", "6c", 0, 0, 0.2276], ["Ga", "3a", 0, 0, 0], ["N", "3b", 0, 0, 0.5]], "relaxed_in": "r²SCAN", "starting_structure": "a calculated one from the Alexandria database", "slab": {"atoms": 48, "thickness_A": 16.5, "surface_cell": {"a": 6.4, "b": 7.16, "gamma": 102.9}}}, "values": {"surface_energy_J_per_m2": 1.83, "work_function_eV": 4.16, "tensile_surface_stress_averaged_over_directions_N_per_m": 0.8, "outer_atoms_move_out_from_slab_middle_A": {"N": -0.18}}, "ground_state": {"method": "r²SCAN", "program": "dft", "energy_above_hull_meV_per_atom": 98, "magnetic_order": "none"}, "notes_on_the_results": {"notes": ["Another cut of this face gives 1.99 J/m², as the mean of its two sides.", "Another cut of this face gives 1.96 J/m².", "The remaining notes are on the crystal's structure and ground state.", "Another structure of this formula, one built by analogy with a form of Ti₂GaN, in space group P6_3/mmc, lies 53 meV per atom below the crystal."]}, "run_times": {"this_property": ["The learned potential PET-OMat, first guess at the structure, which DFT may not use (4 atoms): 9 s on 4 vCPUs (AMD EPYC).", "The learned potential PET-OMat, screening and relaxations of candidate slabs, 3 runs (at most 112 atoms): from 33 s (1 face) to 2.4 min (13 faces) on 16 vCPUs (AMD EPYC), summing to 3.8 min.", "r²SCAN relaxation in a fixed cell, 4 runs (cell with vacuum): from 96 s (24 atoms, 60 k-points, 7 steps) to 10 min (48 atoms, 36 k-points, 7 steps) on 16 vCPUs (Intel Xeon), summing to 20 min.", "r²SCAN relaxation in a fixed cell (8 atoms, 144 k-points, cell with vacuum, 4 steps): 18 s on 4 vCPUs (Intel Xeon).", "r²SCAN single point, 5 runs: from 52 s (8 atoms, 1,728 k-points) to 5.8 min (48 atoms, 72 k-points, cell with vacuum) on 16 vCPUs (Intel Xeon), summing to 12 min.", "r²SCAN single point, 5 runs: from 16 s (8 atoms, 289 k-points, cell with vacuum) to 1.8 min (8 atoms, 1,632 k-points) on 4 vCPUs (Intel Xeon), summing to 4.8 min.", "Together these used 9.7 vCPU-hours.", "These runs were for 5 cuts of its faces together."]}}